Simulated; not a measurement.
{"formula": "Ti2V3Ru", "space_group": "P6_3/mmc", "property": "relaxed structure and formation energy", "method": {"name": "r²SCAN", "program": "dft", "known_error": "On alloys and other crystals with few anions or none in our tests, it missed measured formation enthalpies by 0.05 eV per atom and volumes by 1.5% on average. Its competing phases and elements may have used any of our builds. Put on one zero, their energies agreed within 0.13 meV per atom in nine of ten, but about one magnetic run in fifty ended in another state."}, "notes": ["A learned potential took the relaxation's first steps, and DFT finished it. No distortion of lower symmetry was looked for, except any that an order of spins or orbitals brings, so the crystal may be unstable against one.", "The hull is built from a list of measured and predicted phases of these elements, in the same method. Most of those were relaxed by a learned potential and then loosely by DFT, which in a few left the potential's cell as it was.", "In our tests the cohesive energies of 22 transition metals missed by 0.4 eV per atom on average, and a compound carries its elements' errors in proportion.", "The states at the Fermi level are averaged over about 0.1 eV.", "The formation energy is relative to ω-Ti (lower in r²SCAN than its usual form), bcc V and hcp Ru.", "Our list of phases has no other structure of this formula, so none was compared."], "structure": {"cell": {"a": 5.082, "c": 7.918}, "sites": [["Ti", "4f", "1/3", "2/3", 0.0609], ["V", "6h", 0.8285, 0.657, 0.25], ["Ru", "2a", 0, 0, 0]], "relaxed_in": "r²SCAN", "before_relaxation": {"source": "a guess, made by putting other elements into another crystal's structure, and relaxing or resizing it with learned potentials", "space_group": "P6_3/mmc", "cell": {"a": 5.065, "c": 7.986}, "sites": [["Ti", "4f", "1/3", "2/3", 0.0612], ["V", "6h", 0.8284, 0.6568, 0.25], ["Ru", "2a", 0, 0, 0]]}}, "values": {"formation_energy_eV_per_atom": -0.264, "energy_above_hull_meV_per_atom": 32, "cohesive_energy_eV_per_atom": 5.21, "band_gap_eV": 0.0, "states_at_fermi_level_per_eV_per_atom": 0.51, "unenhanced_sommerfeld_coefficient_mJ_per_K2_per_mol_of_atoms": 1.2, "density_g_per_cm3": 6.56, "volume_Å3_per_atom": 14.76, "magnetic_order": "none", "dimensions_of_bonding": 3, "is_polar": false, "nearest_neighbours_Å": {"V–V": 2.47, "V–Ru": 2.49, "Ti–V": 2.84}, "neighbours": {"Ti": "9 V (3 at 2.84 and 6 at 2.95 Å), 3 Ru at 2.97 Å and 4 Ti (1 at 2.99 and 3 at 3.09 Å)", "V": "4 V (2 at 2.47 and 2 at 2.61 Å), 2 Ru at 2.49 Å and 6 Ti (2 at 2.84 and 4 at 2.95 Å) [icosahedron]", "Ru": "6 V at 2.49 Å and 6 Ti at 2.97 Å [icosahedron]"}, "shortest_distances_of_other_pairs_Å": {"Ru–Ru": 3.96}, "lowest_mixture_of_other_formulas": [{"formula": "Ti2V2Ru", "space_group": "I4/mmm", "share_of_atoms": 0.833, "formation_energy_eV_per_atom": -0.356, "structure_is_from": "Alexandria"}, {"formula": "V", "share_of_atoms": 0.167}], "energy_above_that_mixture_meV_per_atom": 32}, "notes_on_the_results": {"notes": ["The relaxed crystal is itself among the listed phases, one built by analogy with a form of Hf₂V₃Ru.", "No lower state came from starting with parallel or opposed spins."]}, "run_times": {"relaxation_and_ground_state": ["The learned potential PET-OMat, first guess at the structure, which DFT may not use (12 atoms): 7 s on 4 vCPUs (Intel Xeon).", "r²SCAN single point, 8 runs (12 atoms): from 8 s (245 k-points, light settings) to 26 s (245 k-points, spin-polarised, light settings) on 4 vCPUs (AMD EPYC), summing to 2.1 min.", "r²SCAN single point, 4 runs (spin-polarised, light settings): from 11 s (12 atoms, 245 k-points) to 28 s (24 atoms, 120 k-points) on 16 vCPUs (AMD EPYC), summing to 77 s.", "r²SCAN relaxation (12 atoms, 320 k-points, 5 steps): 9 s on 16 vCPUs (AMD EPYC).", "r²SCAN single point with band energies (12 atoms, 320 k-points, bands at 129 k-points): 10 s on 16 vCPUs (AMD EPYC).", "Together these used 34 vCPU-minutes."]}}